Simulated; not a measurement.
{"formula": "Ca2Mn2O7", "space_group": "P-1", "property": "infrared spectrum", "method": {"name": "r²SCAN+U (U = 1.7 eV on Mn), from the harmonic vibrations at Γ and the Born charges, with those charges from Berry phases, and with the electronic permittivity in HSE06", "program": "dft", "known_error": "In our tests of r²SCAN on 200 measured infrared and Raman lines of 41 crystals, half of the frequencies were within 1.6% and nine in ten within 7%, soft ones worst, but no intensity was compared with a measurement; none of those tests was on a magnet."}, "notes": ["In our tests HSE06's electronic permittivity was 5% below the measured one in MnO, and 7 to 25% below PBEsol+U's in four oxides.", "By symmetry, the optical modes are 33Ag, seen in Raman spectra alone; and 30Au, seen in infrared spectra alone.", "Only a few kinds of bond are examined in naming a mode's motion, so it may also stretch others.", "The lines are at their harmonic, transverse frequencies. Stability away from Γ wasn't calculated. Intensities are areas, averaged over directions and for a mole of the formula as it's written. A relative one has the largest as 100, and is null where symmetry forbids the line. Only the main shares of the kinetic energy are given.", "The remaining notes are on the crystal's structure and ground state.", "In our tests on oxides, the gap in r²SCAN with a U missed measured ones by 0.5 eV on average, and was about as often too wide as too narrow.", "r²SCAN+U can choose the wrong magnetic order, or give one to a crystal that really has none."], "caution": "Some of these results are doubtful; see the notes after them.", "structure": {"cell": {"a": 6.619, "b": 6.881, "c": 6.911, "alpha": 87.23, "beta": 63.37, "gamma": 84.01}, "sites": [["Ca", "2i", 0.2286, 0.4329, 0.23], ["Ca", "2i", 0.2464, 0.8479, 0.8325], ["Mn", "2i", 0.2284, 0.9355, 0.3568], ["Mn", "2i", 0.3034, 0.3406, 0.7352], ["O", "2i", 0.0384, 0.9121, 0.6318], ["O", "2i", 0.1463, 0.1951, 0.9372], ["O", "2i", 0.1619, 0.4459, 0.6029], ["O", "2i", 0.2447, 0.7753, 0.179], ["O", "2i", 0.3743, 0.5157, 0.8533], ["O", "2i", 0.3833, 0.1227, 0.2482], ["O", "2i", 0.4536, 0.7985, 0.4336]], "relaxed_in": "r²SCAN+U (U = 1.7 eV on Mn)", "starting_structure": "a guess, made by putting other elements into another crystal's structure, and relaxing or resizing it with learned potentials"}, "values": {"infrared_active_lines": 30, "strongest_line_cm-1": 759, "its_intensity_km_per_mol": 1138, "total_intensity_km_per_mol": 8531, "highest_polar_longitudinal_frequency_cm-1": 951, "lines": [{"frequency_cm-1": 51, "symmetry": "Au", "relative_intensity": 2, "raman_active": false, "kinetic_energy": "Ca 51%, O 38%"}, {"frequency_cm-1": 78, "symmetry": "Ag", "relative_intensity": null, "raman_active": true, "kinetic_energy": "Ca 54%, O 35%"}, {"frequency_cm-1": 86, "symmetry": "Ag", "relative_intensity": null, "raman_active": true, "kinetic_energy": "O 44%, Ca 40%, Mn 16%"}, {"frequency_cm-1": 113, "symmetry": "Au", "relative_intensity": 2, "raman_active": false, "kinetic_energy": "O 58%, Ca 23%, Mn 19%", "motion": "bends Mn₄O₁₄ groups"}, {"frequency_cm-1": 133, "symmetry": "Ag", "relative_intensity": null, "raman_active": true, "kinetic_energy": "O 49%, Mn 38%", "motion": "turns Mn₄O₁₄ groups"}, {"frequency_cm-1": 139, "symmetry": "Ag", "relative_intensity": null, "raman_active": true, "kinetic_energy": "O 43%, Ca 30%, Mn 27%"}, {"frequency_cm-1": 139, "symmetry": "Au", "relative_intensity": 4, "raman_active": false, "kinetic_energy": "Ca 46%, O 32%, Mn 23%"}, {"frequency_cm-1": 145, "symmetry": "Au", "relative_intensity": 10, "raman_active": false, "kinetic_energy": "O 54%, Ca 28%, Mn 19%", "motion": "bends Mn₄O₁₄ groups"}, {"frequency_cm-1": 146, "symmetry": "Ag", "relative_intensity": null, "raman_active": true, "kinetic_energy": "O 44%, Ca 41%, Mn 15%"}, {"frequency_cm-1": 152, "symmetry": "Ag", "relative_intensity": null, "raman_active": true, "kinetic_energy": "Ca 35%, Mn 32%, O 32%"}, {"frequency_cm-1": 165, "symmetry": "Ag", "relative_intensity": null, "raman_active": true, "kinetic_energy": "O 79%"}, {"frequency_cm-1": 172, "symmetry": "Au", "relative_intensity": 14, "raman_active": false, "kinetic_energy": "O 59%, Ca 34%", "motion": "bends Mn₄O₁₄ groups"}, {"frequency_cm-1": 175, "symmetry": "Au", "relative_intensity": 32, "raman_active": false, "kinetic_energy": "Ca 45%, O 36%, Mn 19%"}, {"frequency_cm-1": 180, "symmetry": "Ag", "relative_intensity": null, "raman_active": true, "kinetic_energy": "O 45%, Ca 28%, Mn 27%"}, {"frequency_cm-1": 186, "symmetry": "Ag", "relative_intensity": null, "raman_active": true, "kinetic_energy": "Ca 58%, O 38%"}, {"frequency_cm-1": 190, "symmetry": "Au", "relative_intensity": 8, "raman_active": false, "kinetic_energy": "Ca 39%, O 37%, Mn 24%", "motion": "bends Mn₄O₁₄ groups"}, {"frequency_cm-1": 207, "symmetry": "Ag", "relative_intensity": null, "raman_active": true, "kinetic_energy": "O 45%, Ca 38%, Mn 17%", "motion": "bends Mn₄O₁₄ groups"}, {"frequency_cm-1": 209, "symmetry": "Au", "relative_intensity": 6, "raman_active": false, "kinetic_energy": "O 79%", "motion": "bends Mn₄O₁₄ groups"}, {"frequency_cm-1": 226, "symmetry": "Au", "relative_intensity": 23, "raman_active": false, "kinetic_energy": "Ca 45%, O 37%, Mn 18%"}, {"frequency_cm-1": 228, "symmetry": "Ag", "relative_intensity": null, "raman_active": true, "kinetic_energy": "Ca 44%, O 38%, Mn 18%"}, {"frequency_cm-1": 236, "symmetry": "Ag", "relative_intensity": null, "raman_active": true, "kinetic_energy": "O 58%, Ca 31%", "motion": "bends Mn₄O₁₄ groups"}, {"frequency_cm-1": 243, "symmetry": "Au", "relative_intensity": 13, "raman_active": false, "kinetic_energy": "O 47%, Ca 40%"}, {"frequency_cm-1": 245, "symmetry": "Ag", "relative_intensity": null, "raman_active": true, "kinetic_energy": "Ca 48%, O 45%"}, {"frequency_cm-1": 255, "symmetry": "Au", "relative_intensity": 13, "raman_active": false, "kinetic_energy": "Ca 42%, O 30%, Mn 28%"}, {"frequency_cm-1": 263, "symmetry": "Au", "relative_intensity": 20, "raman_active": false, "kinetic_energy": "Ca 53%, O 42%"}, {"frequency_cm-1": 266, "symmetry": "Ag", "relative_intensity": null, "raman_active": true, "kinetic_energy": "O 51%, Ca 26%, Mn 23%", "motion": "bends Mn₄O₁₄ groups"}, {"frequency_cm-1": 278, "symmetry": "Ag", "relative_intensity": null, "raman_active": true, "kinetic_energy": "O 57%, Ca 30%", "motion": "bends Mn₄O₁₄ groups"}, {"frequency_cm-1": 286, "symmetry": "Ag", "relative_intensity": null, "raman_active": true, "kinetic_energy": "O 76%", "motion": "bends Mn₄O₁₄ groups"}, {"frequency_cm-1": 288, "symmetry": "Ag", "relative_intensity": null, "raman_active": true, "kinetic_energy": "Ca 39%, Mn 31%, O 31%", "motion": "bends Mn₄O₁₄ groups"}, {"frequency_cm-1": 297, "symmetry": "Au", "relative_intensity": 12, "raman_active": false, "kinetic_energy": "O 76%, Mn 16%", "motion": "bends Mn₄O₁₄ groups"}, {"frequency_cm-1": 301, "symmetry": "Au", "relative_intensity": 7, "raman_active": false, "kinetic_energy": "O 60%, Ca 26%", "motion": "bends Mn₄O₁₄ groups"}, {"frequency_cm-1": 321, "symmetry": "Ag", "relative_intensity": null, "raman_active": true, "kinetic_energy": "O 93%", "motion": "bends Mn₄O₁₄ groups"}, {"frequency_cm-1": 330, "symmetry": "Au", "relative_intensity": 5, "raman_active": false, "kinetic_energy": "O 69%, Mn 22%", "motion": "bends Mn₄O₁₄ groups"}, {"frequency_cm-1": 333, "symmetry": "Au", "relative_intensity": 4, "raman_active": false, "kinetic_energy": "O 88%", "motion": "bends Mn₄O₁₄ groups"}, {"frequency_cm-1": 338, "symmetry": "Ag", "relative_intensity": null, "raman_active": true, "kinetic_energy": "O 56%, Mn 40%", "motion": "bends Mn₄O₁₄ groups"}, {"frequency_cm-1": 349, "symmetry": "Au", "relative_intensity": 28, "raman_active": false, "kinetic_energy": "O 82%", "motion": "bends Mn₄O₁₄ groups"}, {"frequency_cm-1": 350, "symmetry": "Ag", "relative_intensity": null, "raman_active": true, "kinetic_energy": "O 76%, Mn 19%", "motion": "bends Mn₄O₁₄ groups"}, {"frequency_cm-1": 362, "symmetry": "Au", "relative_intensity": 10, "raman_active": false, "kinetic_energy": "O 74%, Mn 22%", "motion": "bends Mn₄O₁₄ groups"}, {"frequency_cm-1": 381, "symmetry": "Au", "relative_intensity": 5, "raman_active": false, "kinetic_energy": "O 88%", "motion": "bends Mn₄O₁₄ groups"}, {"frequency_cm-1": 381, "symmetry": "Ag", "relative_intensity": null, "raman_active": true, "kinetic_energy": "O 89%", "motion": "bends Mn₄O₁₄ groups"}, {"frequency_cm-1": 394, "symmetry": "Ag", "relative_intensity": null, "raman_active": true, "kinetic_energy": "O 69%, Mn 28%", "motion": "bends Mn₄O₁₄ groups"}, {"frequency_cm-1": 394, "symmetry": "Au", "relative_intensity": 8, "raman_active": false, "kinetic_energy": "O 84%", "motion": "bends Mn₄O₁₄ groups"}, {"frequency_cm-1": 403, "symmetry": "Ag", "relative_intensity": null, "raman_active": true, "kinetic_energy": "O 74%, Mn 23%", "motion": "bends Mn₄O₁₄ groups"}, {"frequency_cm-1": 426, "symmetry": "Au", "relative_intensity": 44, "raman_active": false, "kinetic_energy": "O 88%", "motion": "bends Mn₄O₁₄ groups"}, {"frequency_cm-1": 435, "symmetry": "Ag", "relative_intensity": null, "raman_active": true, "kinetic_energy": "O 86%", "motion": "bends Mn₄O₁₄ groups"}, {"frequency_cm-1": 462, "symmetry": "Ag", "relative_intensity": null, "raman_active": true, "kinetic_energy": "O 90%", "motion": "stretches Mn–O"}, {"frequency_cm-1": 471, "symmetry": "Au", "relative_intensity": 0, "raman_active": false, "kinetic_energy": "O 96%", "motion": "bends Mn₄O₁₄ groups"}, {"frequency_cm-1": 501, "symmetry": "Au", "relative_intensity": 85, "raman_active": false, "kinetic_energy": "O 86%", "motion": "stretches Mn–O"}, {"frequency_cm-1": 560, "symmetry": "Ag", "relative_intensity": null, "raman_active": true, "kinetic_energy": "O 97%", "motion": "stretches Mn–O antisymmetrically"}, {"frequency_cm-1": 701, "symmetry": "Au", "relative_intensity": 62, "raman_active": false, "kinetic_energy": "O 80%, Mn 20%", "motion": "stretches Mn–O"}, {"frequency_cm-1": 703, "symmetry": "Ag", "relative_intensity": null, "raman_active": true, "kinetic_energy": "O 89%", "motion": "stretches Mn–O"}, {"frequency_cm-1": 747, "symmetry": "Ag", "relative_intensity": null, "raman_active": true, "kinetic_energy": "O 77%, Mn 23%", "motion": "stretches Mn–O"}, {"frequency_cm-1": 759, "symmetry": "Au", "relative_intensity": 100, "raman_active": false, "kinetic_energy": "O 73%, Mn 27%", "motion": "stretches Mn–O"}, {"frequency_cm-1": 769, "symmetry": "Au", "relative_intensity": 38, "raman_active": false, "kinetic_energy": "O 81%, Mn 19%", "motion": "stretches Mn–O"}, {"frequency_cm-1": 772, "symmetry": "Ag", "relative_intensity": null, "raman_active": true, "kinetic_energy": "O 78%, Mn 22%", "motion": "stretches Mn–O antisymmetrically"}, {"frequency_cm-1": 796, "symmetry": "Au", "relative_intensity": 94, "raman_active": false, "kinetic_energy": "O 72%, Mn 28%", "motion": "stretches Mn–O antisymmetrically"}, {"frequency_cm-1": 819, "symmetry": "Au", "relative_intensity": 14, "raman_active": false, "kinetic_energy": "O 93%", "motion": "stretches Mn–O"}, {"frequency_cm-1": 824, "symmetry": "Ag", "relative_intensity": null, "raman_active": true, "kinetic_energy": "O 84%, Mn 16%", "motion": "stretches Mn–O"}, {"frequency_cm-1": 832, "symmetry": "Ag", "relative_intensity": null, "raman_active": true, "kinetic_energy": "O 81%, Mn 19%", "motion": "stretches Mn–O"}, {"frequency_cm-1": 843, "symmetry": "Au", "relative_intensity": 44, "raman_active": false, "kinetic_energy": "O 82%, Mn 18%", "motion": "stretches Mn–O symmetrically"}, {"frequency_cm-1": 862, "symmetry": "Ag", "relative_intensity": null, "raman_active": true, "kinetic_energy": "O 73%, Mn 27%", "motion": "stretches Mn–O"}, {"frequency_cm-1": 886, "symmetry": "Ag", "relative_intensity": null, "raman_active": true, "kinetic_energy": "O 77%, Mn 23%", "motion": "stretches Mn–O"}, {"frequency_cm-1": 901, "symmetry": "Au", "relative_intensity": 45, "raman_active": false, "kinetic_energy": "O 69%, Mn 31%", "motion": "stretches Mn–O antisymmetrically"}]}, "ground_state": {"method": "r²SCAN+U", "program": "dft", "energy_above_hull_meV_per_atom": 104, "magnetic_order": "antiferromagnetic", "kind_of_order_is_decided_in_this_method": false}, "notes_on_the_results": {"notes": ["The second strongest line, at 796 cm⁻¹, is 94% as strong as the strongest, so a small error could make them change places.", "The Born charges, as means over directions and each element's atoms, are 2.85 for Ca, 3.51 for Mn and −1.82 for O. A line's dipole needn't follow from the mean Born charges, since their principal values run from 2.29 to 5.19 for Mn and from −3.97 to −0.50 for O.", "The remaining notes are on the crystal's structure and ground state.", "The magnetic order is undecided, since the lowest states are too close to rank with confidence.", "The gap depends on the order: in r²SCAN+U and on the same k-points, another state, with a net moment of 4.0 μB per formula unit, has a gap that is 0.38 eV narrower."]}, "run_times": {"this_property": ["r²SCAN+U finite-difference Γ-point phonons with their ground state (22 atoms, 4×4×4 k-mesh, spin-polarised): 25 min on 16 vCPUs (AMD EPYC).", "r²SCAN+U single point with Berry-phase polarisation, 67 runs (22 atoms, 5×5×5 k-mesh, spin-polarised): 29 to 62 s each on 16 vCPUs (AMD EPYC), summing to 46 min.", "HSE06 single point (22 atoms, 3×3×3 k-mesh, spin-polarised): 7.6 min on 16 vCPUs (AMD EPYC).", "HSE06 DFPT permittivity and Born charges with their ground state (22 atoms, 3×3×3 k-mesh, further k-points of its own for the field's response, spin-polarised): 8.8 min on 32 vCPUs (Intel Xeon).", "Together these used 26 vCPU-hours."]}}